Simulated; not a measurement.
{"formula": "Sr3Pd4Bi2Sb2", "space_group": "P-3m1", "property": "relaxed structure and formation energy", "method": {"name": "r²SCAN+rVV10", "program": "our DFT code"}, "notes": ["A learned potential took the relaxation's first steps, and DFT finished it. No distortion of lower symmetry was looked for, except any that an order of spins or orbitals brings, so the crystal may be unstable against one.", "The values with spin–orbit coupling rest on a further run, with no atom moved. All the others leave it out. In our tests on six compounds, our DFT code and VASP differed by 0.01 eV per atom on average in the coupling's effect on the formation energy.", "The hull is built from a list of measured and predicted phases of these elements, in the same method. Most of those were relaxed by a learned potential and then loosely by DFT, which in a few left the potential's cell as it was.", "In our tests the cohesive energies of 22 transition metals missed by 0.4 eV per atom on average, and a compound carries its elements' errors in proportion.", "Without spin–orbit coupling, which lowers free atoms of Tl, Pb, Bi and Po, the cohesive energy is too high.", "The states at the Fermi level are averaged over about 0.1 eV.", "A label such as Sr1 counts that element's sites, in the structure's order.", "Our list of phases has no other structure of this formula, so none was compared."], "values": {"formation_energy_eV_per_atom": -0.763, "energy_above_hull_meV_per_atom": 73, "cohesive_energy_eV_per_atom": 3.88, "band_gap_eV": 0.0, "states_at_fermi_level_per_eV_per_atom": 0.29, "unenhanced_sommerfeld_coefficient_mJ_per_K2_per_mol_of_atoms": 0.68, "density_g_per_cm3": 8.07, "volume_Å3_per_atom": 25.25, "magnetic_order": "none", "formation_energy_with_spin_orbit_eV_per_atom": -0.752, "band_gap_with_spin_orbit_eV": 0.0, "states_at_fermi_level_with_spin_orbit_per_eV_per_atom": 0.4, "dimensions_of_bonding": 3, "is_polar": false, "nearest_neighbours_Å": {"Pd–Bi": 2.75, "Pd–Sb": 2.77, "Sr–Pd": 3.11}, "neighbours": {"Sr1": "6 Pd at 3.39 Å, 6 Sb at 3.53 Å and 2 Sr at 3.89 Å", "Sr2": "6 Pd (3 at 3.11 and 3 at 3.36 Å), 3 Sb at 3.23 Å, 3 Bi at 3.46 Å and 1 Sr at 3.89 Å", "Pd1": "3 Sb at 2.77 Å and 6 Sr (3 at 3.36 and 3 at 3.39 Å)", "Pd2": "4 Bi (1 at 2.75 and 3 at 2.83 Å), 3 Sr at 3.11 Å and 1 Sb at 3.14 Å", "Bi": "4 Pd (1 at 2.75 and 3 at 2.83 Å), 3 Sr at 3.46 Å and 3 Bi at 3.47 Å", "Sb": "4 Pd (3 at 2.77 and 1 at 3.14 Å) and 6 Sr (3 at 3.23 and 3 at 3.53 Å)"}, "lowest_mixture_of_other_formulas": [{"formula": "Sr2Pd4BiSb3", "space_group": "P-4m2", "share_of_atoms": 0.455, "formation_energy_eV_per_atom": -0.79, "structure_is_from": "Alexandria"}, {"formula": "SrPdBi", "space_group": "Pnma", "share_of_atoms": 0.409, "formation_energy_eV_per_atom": -0.833, "structure_is_by_analogy": true}, {"formula": "SrPdSb", "space_group": "P-6m2", "share_of_atoms": 0.136, "formation_energy_eV_per_atom": -1.0, "structure_is_by_analogy": true}], "energy_above_that_mixture_meV_per_atom": 73}, "structure": {"cell": {"a": 4.772, "c": 14.081}, "sites": [["Sr", "1a", 0, 0, 0], ["Sr", "2c", 0, 0, 0.2764], ["Pd", "2d", "1/3", "2/3", 0.1397], ["Pd", "2d", "1/3", "2/3", 0.6209], ["Bi", "2d", "1/3", "2/3", 0.4252], ["Sb", "2d", "1/3", "2/3", 0.8436]], "relaxed_in": "r²SCAN+rVV10", "before_relaxation": {"source": "a calculated one from the Alexandria database", "space_group": "P-3m1", "cell": {"a": 4.826, "c": 14.274}, "sites": [["Sr", "1a", 0, 0, 0], ["Sr", "2c", 0, 0, 0.2754], ["Pd", "2d", "1/3", "2/3", 0.1403], ["Pd", "2d", "1/3", "2/3", 0.6224], ["Bi", "2d", "1/3", "2/3", 0.4263], ["Sb", "2d", "1/3", "2/3", 0.8435]]}}, "notes_on_the_results": {"notes": ["The formation energy is relative to fcc Sr (ferromagnetic in r²SCAN+rVV10, unlike the real metal; the moments lower that metal by about 8 meV per Sr atom), fcc Pd (ferromagnetic in r²SCAN+rVV10, unlike the real metal; the moments lower that metal by about 10 meV per Pd atom), rhombohedral Bi and rhombohedral Sb.", "No lower state came from starting with parallel spins."], "on_the_method": {"known_error": "On compounds with a large volume per atom in our tests, it missed measured formation enthalpies by 0.06 eV per atom and volumes by 1.7% on average. Its competing phases and elements may have used any of our builds. Put on one zero, their energies agreed within 0.13 meV per atom in nine of ten, but about one magnetic run in fifty ended in another state."}}, "run_times": {"relaxation_and_ground_state": ["The learned potential PET-MAD, first guess at the structure, which DFT may not use (11 atoms): 8 s on 4 vCPUs (Intel Xeon).", "Our DFT code, r²SCAN+rVV10 single point, 2 runs (11 atoms): 21 s (144 k-points, light settings) and 33 s (50 k-points, spin-polarised) on 4 vCPUs (Intel Xeon).", "Our DFT code, r²SCAN+rVV10 single point, 3 runs (11 atoms): from 6 s (432 k-points) to 8 s (144 k-points, spin-polarised, light settings) on 16 vCPUs, summing to 21 s.", "Our DFT code, r²SCAN+rVV10 relaxation (11 atoms, 144 k-points, 6 steps): 6 s on 16 vCPUs (AMD EPYC).", "Our DFT code, r²SCAN+rVV10 single point with band energies (11 atoms, 192 k-points, bands at 116 k-points): 21 s on 16 vCPUs (Intel Xeon).", "Our DFT code, r²SCAN+rVV10 single point with density of states (11 atoms, 72 k-points, 576-point k-mesh for the density of states): 11 s on 16 vCPUs (Intel Xeon).", "Our DFT code, r²SCAN+rVV10+SOC single point with density of states (11 atoms, 72 k-points, 576-point k-mesh for the density of states): 36 s on 16 vCPUs (Intel Xeon).", "Together these used 29 vCPU-minutes."]}}